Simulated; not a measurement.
{"formula": "GeICl", "space_group": "Pnma", "property": "orbital make-up of the electronic states", "method": {"name": "r²SCAN+rVV10, with Löwdin's projections of the states", "program": "our DFT code", "known_error": "In our tests on 61 crystals, our DFT code and VASP agreed within 0.05 eV on a centre and 1 point on a share nine times in ten, but another choice of orbitals often changes a share by 10 to 60% of itself, and typically moves a centre by 0.1 eV, or by 0.3 for an early metal's d and 0.7 for a metal's p."}, "notes": ["Our DFT code projects the states on free atoms' orbitals, made orthogonal by Löwdin's method, and our own script averages over energy, so counts and shares are approximate.", "A shell's centre is the mean energy of the middle 80% of its filled states, over all its element's atoms, and its marks are the means around their 10% and 90% points. Its count includes its share of the bonds, so a formally empty shell has one too.", "Energies are from the valence-band top, and states are counted down to −17 eV. A shell may have gaps between its marks, so its centre is a mean and needn't be a level. Weight in a distant band can pull a mark far out, and the centre too.", "The shares of the highest filled and the lowest empty state are means over any states that are degenerate with them. Those within 0.3 eV can differ, since a flatter band nearby can outweigh that state.", "The rest of the states lies in shells that aren't named, such as most elements' outer s, or in no orbital, as between the atoms.", "These states are calculated without spin–orbit coupling, which would split I 5p.", "The remaining notes are on the crystal's structure and ground state.", "The gap of a halide in r²SCAN+rVV10 is typically 25 to 35% too narrow, by our tests.", "With spin–orbit coupling a gap in r²SCAN+rVV10 is usually too narrow, so it needn't be nearer the real one than the gap without."], "values": {"filled_shells": {"Ge 4s": {"electrons_per_atom": 1.9, "centre_eV": -6.04, "lower_mark_eV": -9.7, "upper_mark_eV": -0.6}, "Ge 4p": {"electrons_per_atom": 1.7, "centre_eV": null, "lower_mark_eV": null, "upper_mark_eV": -0.8}, "I 5p": {"electrons_per_atom": 5.1, "centre_eV": -1.58, "lower_mark_eV": -4.1, "upper_mark_eV": -0.4}, "Cl 3p": {"electrons_per_atom": 5.3, "centre_eV": -2.85, "lower_mark_eV": -5.3, "upper_mark_eV": -1.2}}, "shares_within_0.3_eV_of_the_valence_band_top_percent": {"I 5p": 59, "Ge 4s": 17, "Cl 3p": 13, "Ge 4p": 9, "the rest": 1}, "shares_within_0.3_eV_of_the_conduction_band_bottom_percent": {"Ge 4p": 70, "I 5p": 13, "Ge 4s": 2, "Cl 3p": 1, "the rest": 14}, "shares_of_the_highest_filled_state_percent": {"I 5p": 61, "Ge 4s": 17, "Cl 3p": 14, "Ge 4p": 8, "the rest": 1}, "shares_of_the_lowest_empty_state_percent": {"Ge 4p": 73, "I 5p": 9, "Ge 4s": 1, "Cl 3p": 1, "the rest": 16}}, "structure": {"cell": {"a": 8.578, "b": 4.091, "c": 10.33}, "sites": [["Ge", "4c", 0.0917, 0.25, 0.1559], ["I", "4c", 0.0118, 0.25, 0.6728], ["Cl", "4c", 0.3509, 0.25, 0.4484]], "relaxed_in": "r²SCAN+rVV10", "starting_structure": "a calculated one from the Alexandria database"}, "ground_state": {"method": "r²SCAN+rVV10", "program": "our DFT code", "energy_above_hull_meV_per_atom": 17, "magnetic_order": "none"}, "notes_on_the_results": {"notes": ["Part of Ge 4p lies far down, among the s bands, which pull its lower mark down to −13.0 eV, and can pull its centre too, which comes out at −3.76 eV, so neither is given as a value."]}, "run_times": {"this_property": ["Our DFT code, r²SCAN+rVV10 single point with density of states (12 atoms, 54 k-points, 588-point k-mesh for the density of states): 26 s on 16 vCPUs (Intel Xeon)."]}}